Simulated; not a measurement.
{"material": "amorphous Hf₂Si₂O₅N₂", "defect": "Ag in place of Si", "method": "These results are calculated by density functional theory, in the hybrid HSE06 unless a key names another functional. The film is modelled by 6 periodic cells, with no surface, which were chosen from 12 for a low energy, a wide gap and few dangling bonds. First the learned potential PET-MAD-S 1.6 quenched them from the melt at about 70 K/ps, with springs to keep hot anions from pairing. r²SCAN then aged each by keeping whichever of over 100 local disturbances lowered it, and r²SCAN+rVV10 relaxed it to zero stress. Plain r²SCAN then relaxed its atoms once more. Each site is a random Si atom of a cell. The film only relaxes about the defect, and isn't melted or annealed with it, so an impurity that was there during growth may be bonded otherwise. Our plane-wave PAW DFT code relaxed each charge at fixed volume and spin, first in r²SCAN (500 eV) from distorted starts and from the neighbouring charges' structures, and then in HSE06 (450 eV) from the best of those, at Γ. Spin–orbit coupling and zero-point motion are left out. Charged cells have Kumagai and Oba's correction, and vertical levels that of Gake et al., both in our own code, with the film's dielectric constants from perturbation theory in r²SCAN, at Γ in one to three of its cells.", "known_error": "In our tests, mostly on vacancies, H and main-group guests in oxides and nitrides, a site's thermodynamic level in HSE06 moved by 0.05 eV in VASP at the same structures (root mean square), by 0.2 in a cell four times as large, and by 0.2 with 60% more starts, which moved a mean of six sites by 0.1. Most hardly moved, and a few by 1 eV or more. Those starts moved HSE06's vertical levels by 0.4 eV, and formation energies in both HSE06 and r²SCAN by 0.2, apart from two sites in Si₃N₄. Where we compared them, HSE06's gaps of such cells lay from about 1.5 eV under measured ones (SiO₂ and AlN) to about 1 over (Nb₂O₅), so whether a level near an edge is in a real film's gap isn't settled.", "check_against_measurements": "We found no measured level of an identified defect in an amorphous nitride. In HSE06, eleven vertical levels in amorphous oxides were 0.9 eV from measured absorption, photoemission and detrapping energies (root mean square), which misses our bar of 0.6, though an absorption also has the attraction that these leave out. The error in a change was 1.2 eV, against 2.1 for predicting none. HSE06's thermodynamic levels in two silicate glasses failed against redox potentials in melts: under 80% of pairs were in order, and changes were worse than predicting none. A melt compensates each charge and these cells don't, and the errors follow the defect's charge, by about 1 eV for each unit.", "warnings": [], "definitions": "A level is the Fermi level at which two relaxed charges are equal in energy, whatever barrier lies between them. A vertical level keeps the atoms of its first charge, and has no attraction between electron and hole. Each method's edges are its own highest filled and lowest empty levels of the same cell with nothing added. They can be tail states, and they and the film's own traps can lie on the miscoordinated atoms that a fast quench leaves. U is the level at which a charge gains an electron less that at which it loses one. It is given only at sites where every carrier is on or beside the defect, and the spin on the Ag changes in both steps with no bond between anions made or broken, so its mean needn't be the difference of the mean levels. A carrier counts as spread if under about half of it lies in a sphere of 15 atoms' volume. So small a cell can't hold a shallow, hydrogen-like state. A state with no unpaired electron is spin-restricted. Each method has its own state of each charge, which is the lowest that it found, except that one with a spread carrier has to be 0.7 eV lower to count, and one with a carrier trapped elsewhere 0.5 eV. Charges that weren't tried can be lower, as the film itself can trap further carriers. A bond is any contact within 0.45 Å of the covalent radii's sum that no third atom bridges at over 80°. Formation energies have the Fermi level at the method's own valence edge, and exchange atoms with fcc Ag and Si. They leave out what the glass itself gained, where undoing the defect shows a gain. If the Ag held all the change, its formal valence would be the charge plus 4. An atom's spin or share is that in its Voronoi cell.", "charges_tried": ["0", "−1", "−2", "−3"], "site": "3 of 6", "place_angstrom": [4.5, 8.25, 3.76], "bonds_of_the_Si_that_was_there_in_r2scan": "O at 1.65, N at 1.68, N at 1.74, N at 1.77 Å", "the_host_cells_atoms_by_number_of_bonds_in_r2scan": {"Hf": {"5": 3, "6": 10, "7": 6, "8": 1}, "N": {"3": 8, "4": 12}, "O": {"2": 19, "3": 29, "4": 2}, "Si": {"4": 20}}, "structure_before_relaxing_made_from_the_r2scan_host": {"lattice_angstrom": [[11.173, -0.176, -0.069], [-0.179, 10.905, -0.076], [-0.07, -0.076, 11.481]], "positions_angstrom": {"Hf1": [9.82, 8.28, 0.69], "Hf2": [6.39, 10.63, 3.7], "Hf3": [3.21, 0.43, 2.74], "Hf4": [1.34, 8.07, 3.59], "Hf5": [1.79, 8.19, 10.33], "Hf6": [5.56, 7.29, 6.98], "Hf7": [5.02, 3.92, 2.46], "Hf8": [0.6, 6.17, 7.95], "Hf9": [10.5, 5.46, 2.31], "Hf10": [8.42, 5.91, 7.16], "Hf11": [3.77, 10.14, 5.66], "Hf12": [1.84, 3.45, 2.27], "Hf13": [9.34, 8.34, 8.86], "Hf14": [0.58, 10.73, 4.97], "Hf15": [7.4, 6.37, 3.82], "Hf16": [4.96, 10.08, 8.61], "Hf17": [9.96, 3.58, 8.81], "Hf18": [3.8, 6.68, 1.12], "Hf19": [6.39, 7.44, 10.22], "Hf20": [0.14, 4.32, 5.33], "N21": [3.0, 10.17, 9.88], "N22": [1.26, 10.11, 2.89], "N23": [10.41, 0.23, 6.31], "N24": [4.33, 10.01, 3.67], "N25": [6.77, 5.69, 5.77], "N26": [5.77, 7.52, 0.62], "N27": [3.21, 7.57, 2.92], "N28": [-0.15, 3.75, 3.24], "N29": [8.05, 8.77, 10.76], "N30": [10.16, 4.67, 6.95], "N31": [0.41, 4.94, 9.56], "N32": [5.6, 9.84, 10.6], "N33": [5.9, 3.23, 7.0], "N34": [0.13, 6.4, 4.53], "N35": [2.65, 0.86, 4.87], "N36": [6.21, 8.26, 3.45], "N37": [6.58, 3.26, 1.05], "N38": [10.32, 7.41, 7.2], "N39": [2.17, 6.42, 11.23], "N40": [5.38, 3.5, 9.83], "O41": [4.33, 7.89, 5.35], "O42": [5.39, 3.59, 4.41], "O43": [4.85, 5.0, 0.46], "O44": [5.8, 5.7, 2.91], "O45": [6.05, 0.85, 8.27], "O46": [3.55, 0.02, 7.58], "O47": [10.53, 1.79, 8.65], "O48": [4.35, 5.33, 6.32], "O49": [3.27, 4.53, 8.61], "O50": [7.12, 5.39, 10.91], "O51": [9.33, 2.32, 4.76], "O52": [8.28, 7.71, 2.04], "O53": [7.72, 0.86, 0.13], "O54": [3.26, 2.95, 6.56], "O55": [5.73, 0.74, 5.55], "O56": [3.17, 4.92, 2.18], "O57": [9.19, 3.77, 10.67], "O58": [1.89, 7.54, 8.53], "O59": [3.61, 2.39, 2.49], "O60": [2.57, 3.73, 10.94], "O61": [8.31, -0.14, 4.65], "O62": [9.6, 10.22, 8.66], "O63": [3.36, 8.66, 0.29], "O64": [2.17, 3.65, 4.31], "O65": [8.97, 2.17, 2.0], "O66": [6.62, 1.28, 2.65], "O67": [8.96, 6.23, 9.4], "O68": [0.69, 4.64, 0.92], "O69": [8.75, 5.17, 3.04], "O70": [10.76, 0.79, 3.36], "O71": [9.62, 6.13, 0.47], "O72": [10.89, 8.16, 10.39], "O73": [1.35, 1.44, 1.63], "O74": [0.79, 2.49, 5.97], "O75": [1.96, 9.22, 5.37], "O76": [1.73, 5.15, 6.59], "O77": [4.94, 7.91, 8.85], "O78": [6.12, 5.7, 8.39], "O79": [7.99, 1.48, 6.75], "O80": [5.44, 9.36, 6.83], "O81": [8.77, 7.02, 5.28], "O82": [7.54, 7.78, 7.85], "O83": [10.33, 10.18, 1.06], "O84": [6.92, 9.84, 1.54], "O85": [10.72, 8.76, 4.64], "O86": [3.07, 1.92, 9.27], "O87": [7.95, 4.03, 8.35], "O88": [1.12, 0.15, 8.35], "O89": [0.06, 7.61, 2.02], "O90": [4.17, 0.23, 1.01], "Si91": [2.61, 0.43, 8.86], "Si92": [5.66, 4.38, 5.75], "Si93": [6.31, 4.06, 8.46], "Si94": [2.3, 2.42, 5.38], "Si95": [6.02, 4.16, 11.29], "Si96": [10.72, 0.36, 7.96], "Si97": [0.38, 0.22, 2.14], "Si98": [9.03, 0.92, 5.64], "Si99": [1.39, 4.95, 10.96], "Si100": [10.34, 7.39, 5.42], "Si101": [8.78, 5.3, 10.76], "Si102": [3.14, 4.48, 7.02], "Si103": [9.96, 2.28, 3.25], "Si104": [7.15, 10.2, -0.09], "Si105": [4.07, 10.05, -0.21], "Si106": [6.72, 8.21, 1.81], "Si107": [7.47, 1.9, 1.4], "Si108": [3.61, 3.38, 9.73], "Si109": [6.37, 1.56, 6.84], "Ag110": [4.5, 8.25, 3.76]}}, "gap_in_hse06_ev": 4.3, "gap_in_r2scan_ev": 3.34, "levels": [{"charges": "0/−1", "above_valence_edge_in_hse06_ev": 0.8, "below_conduction_edge_in_hse06_ev": 3.5, "above_valence_edge_in_r2scan_ev": 0.84, "notes_on_hse06": ["Here a carrier lies mainly on the film's atoms beyond the defect's first neighbours at charge −1, in a trap that the film has anyway or that the defect made."]}, {"charges": "−1/−2", "above_valence_edge_in_hse06_ev": 2.66, "below_conduction_edge_in_hse06_ev": 1.64, "above_valence_edge_in_r2scan_ev": 1.5, "notes_on_hse06": ["Here a carrier lies mainly on the film's atoms beyond the defect's first neighbours at charge −1, in a trap that the film has anyway or that the defect made."]}, {"charges": "−2/−3", "above_valence_edge_in_hse06_ev": 2.29, "below_conduction_edge_in_hse06_ev": 2.01, "above_valence_edge_in_r2scan_ev": 1.79}, {"charges": "−1/−3", "above_valence_edge_in_hse06_ev": 2.48, "below_conduction_edge_in_hse06_ev": 1.83, "above_valence_edge_in_r2scan_ev": 1.65, "notes_on_hse06": ["Here a carrier lies mainly on the film's atoms beyond the defect's first neighbours at charge −1, in a trap that the film has anyway or that the defect made."]}], "vertical_levels": [{"from_charge": "0", "to_charge": "−1", "above_valence_edge_in_hse06_ev": 2.31, "below_conduction_edge_in_hse06_ev": 1.99}, {"from_charge": "−2", "to_charge": "−1", "above_valence_edge_in_hse06_ev": 0.94, "below_conduction_edge_in_hse06_ev": 3.36}, {"from_charge": "−2", "to_charge": "−3", "above_valence_edge_in_hse06_ev": 3.23, "below_conduction_edge_in_hse06_ev": 1.07}, {"from_charge": "−3", "to_charge": "−2", "above_valence_edge_in_hse06_ev": 1.36, "below_conduction_edge_in_hse06_ev": 2.95}], "states_in_hse06": [{"charge": "0", "unpaired_electrons": 1, "carriers": "on or beside the defect", "lowest_of_the_charges_tried_at_fermi_levels": "below 0.80 eV", "formation_energy_in_r2scan_ev": 8.04, "bonds_of_the_added_Ag": "N at 2.00, N at 2.00, N at 2.08, O at 2.15, O at 2.50 Å", "atoms_with_most_spin": [{"atom": "N27", "spin": 0.86, "from_the_added_atom_angstrom": 2.0, "bonds": "Ag at 2.00, Hf at 2.08, Hf at 2.14 Å"}], "other_minima": [{"uncorrected_energy_over_this_in_hse06_ev": -0.35, "unpaired_electrons": 1, "carriers": "some trapped elsewhere in the film"}, {"uncorrected_energy_over_this_in_hse06_ev": 0.37, "unpaired_electrons": 3, "carriers": "some trapped elsewhere in the film"}, {"uncorrected_energy_over_this_in_hse06_ev": 0.98, "unpaired_electrons": 3}, {"uncorrected_energy_over_this_in_hse06_ev": 1.05, "unpaired_electrons": 3, "carriers": "some trapped elsewhere in the film"}, {"uncorrected_energy_over_this_in_hse06_ev": 2.27, "unpaired_electrons": 3, "carriers": "some trapped elsewhere in the film"}], "unpaired_electrons_tried_in_either_method": [1, 3], "starts": {"HSE06": 9, "r²SCAN": 19}, "largest_force_ev_per_angstrom": 0.018, "relaxed_positions_of_atoms_that_moved_over_0.15_angstrom": {"Hf4": [1.13, 8.11, 3.71], "Hf6": [5.34, 7.21, 7.01], "Hf11": [3.73, 9.83, 5.63], "N27": [2.85, 7.41, 2.78], "N36": [6.59, 8.4, 3.56], "O41": [3.85, 7.78, 5.86], "O42": [5.56, 3.64, 4.36], "O44": [5.54, 5.96, 3.1], "O48": [4.28, 5.21, 6.26], "O61": [8.35, 0.03, 4.59], "O74": [0.78, 2.37, 5.79], "O75": [1.79, 9.26, 5.39], "O80": [5.55, 9.26, 6.77], "O82": [7.55, 7.76, 8.12], "Ag110": [4.66, 7.88, 3.49]}}, {"charge": "−1", "unpaired_electrons": 0, "carriers": "some trapped elsewhere in the film", "lowest_of_the_charges_tried_at_fermi_levels": "above 0.80 eV and below 2.48 eV", "formation_energy_in_r2scan_ev": 8.88, "correction_included_in_hse06_ev": 0.16, "bonds_of_the_added_Ag": "O at 2.16, N at 2.18 Å", "new_bonds_between_anions": ["N24–N36 at 1.45 Å"], "trapped_pairs": [{"what": "two holes, in a new bond", "mainly_on": [{"atom": "N24", "from_the_added_atom_angstrom": 3.8, "bonds": "N at 1.45, Hf at 2.03, Hf at 2.13, Hf at 2.22 Å"}, {"atom": "N36", "from_the_added_atom_angstrom": 3.4, "bonds": "N at 1.45, Si at 1.74, Hf at 2.14, Hf at 2.27 Å"}]}], "other_minima": [{"uncorrected_energy_over_this_in_hse06_ev": 0.79, "unpaired_electrons": 0, "carriers": "on or beside the defect"}, {"uncorrected_energy_over_this_in_hse06_ev": 1.0, "unpaired_electrons": 2, "carriers": "on or beside the defect"}], "unpaired_electrons_tried_in_either_method": [0, 2], "starts": {"HSE06": 3, "r²SCAN": 16}, "largest_force_ev_per_angstrom": 0.043, "relaxed_positions_of_atoms_that_moved_over_0.15_angstrom": {"Hf1": [9.8, 8.5, 0.62], "Hf2": [6.24, 11.2, 3.84], "Hf4": [1.07, 8.11, 3.68], "Hf6": [5.58, 7.15, 7.2], "Hf7": [5.2, 3.66, 2.63], "Hf9": [10.78, 5.6, 2.2], "Hf11": [3.98, 9.64, 5.59], "Hf15": [7.55, 6.09, 3.87], "Hf16": [5.0, 9.92, 8.69], "Hf18": [3.47, 6.66, 1.21], "Hf19": [6.0, 7.51, 10.91], "N22": [1.1, 10.17, 2.91], "N24": [4.33, 10.11, 3.54], "N25": [6.88, 5.42, 5.82], "N26": [5.31, 7.79, 1.3], "N27": [1.95, 6.62, 2.62], "N29": [7.85, 8.77, 11.19], "N31": [0.49, 4.82, 9.47], "N32": [5.44, 9.77, 10.84], "N33": [5.86, 3.05, 7.17], "N34": [0.06, 6.46, 4.74], "N36": [5.43, 9.22, 3.89], "N37": [6.53, 3.58, 0.96], "N39": [2.11, 6.42, 11.09], "O41": [4.08, 7.63, 5.97], "O42": [5.61, 3.22, 4.56], "O43": [4.95, 5.78, -0.2], "O44": [5.79, 5.5, 3.17], "O45": [6.2, 0.67, 8.44], "O46": [3.67, -0.24, 7.49], "O48": [4.39, 5.08, 6.22], "O50": [7.22, 5.61, 10.95], "O51": [9.39, 2.56, 4.74], "O52": [7.54, 7.85, 2.94], "O53": [7.54, 0.93, 0.23], "O55": [5.71, 0.64, 5.77], "O56": [3.61, 4.66, 1.78], "O57": [9.25, 3.87, 10.76], "O61": [8.27, 0.23, 4.5], "O62": [9.69, 10.12, 8.57], "O63": [3.05, 8.77, 0.4], "O64": [2.31, 3.75, 4.27], "O65": [8.88, 2.38, 1.99], "O66": [6.42, 1.75, 2.55], "O67": [9.16, 6.17, 9.38], "O69": [8.99, 5.21, 2.95], "O70": [10.65, 0.92, 3.3], "O71": [9.66, 6.31, 0.49], "O74": [0.78, 2.53, 5.81], "O77": [5.03, 7.82, 9.1], "O78": [6.19, 5.53, 8.35], "O80": [5.62, 9.19, 6.97], "O83": [10.32, 10.39, 0.94], "O84": [6.73, 10.06, 1.86], "O85": [10.62, 8.83, 4.83], "O86": [3.22, 1.8, 9.15], "O87": [7.98, 3.9, 8.47], "O88": [1.19, 0.19, 8.11], "O89": [-0.46, 7.88, 2.29], "O90": [3.9, 0.4, 0.9], "Si91": [2.69, 0.34, 8.68], "Si92": [5.76, 4.15, 5.85], "Si93": [6.35, 3.93, 8.53], "Si95": [5.95, 4.49, 11.2], "Si98": [9.06, 1.11, 5.6], "Si100": [10.24, 7.41, 5.53], "Si103": [9.96, 2.45, 3.19], "Si104": [6.96, 10.24, 0.21], "Si105": [3.85, 10.09, -0.16], "Si106": [6.19, 8.57, 2.46], "Si107": [7.41, 2.17, 1.3], "Si109": [6.4, 1.43, 7.03], "Ag110": [3.39, 6.5, 4.25]}}, {"charge": "−2", "unpaired_electrons": 1, "carriers": "on or beside the defect", "formation_energy_in_r2scan_ev": 10.38, "correction_included_in_hse06_ev": 0.2, "bonds_of_the_added_Ag": "N at 2.08, N at 2.14, N at 2.30, O at 2.40, O at 2.55 Å", "atoms_with_most_spin": [{"atom": "Ag110", "spin": 0.32}, {"atom": "N24", "spin": 0.22, "from_the_added_atom_angstrom": 2.3, "bonds": "Hf at 2.04, Hf at 2.06, Hf at 2.12, Ag at 2.30 Å"}, {"atom": "N36", "spin": 0.21, "from_the_added_atom_angstrom": 2.1, "bonds": "Si at 1.71, Ag at 2.14, Hf at 2.19, Hf at 2.30 Å"}], "other_minima": [{"uncorrected_energy_over_this_in_hse06_ev": 0.16, "unpaired_electrons": 1}, {"uncorrected_energy_over_this_in_hse06_ev": 1.34, "unpaired_electrons": 1, "carriers": "some trapped elsewhere in the film"}], "unpaired_electrons_tried_in_either_method": [1], "starts": {"HSE06": 3, "r²SCAN": 15}, "largest_force_ev_per_angstrom": 0.025, "relaxed_positions_of_atoms_that_moved_over_0.15_angstrom": {"Hf7": [5.11, 3.73, 2.62], "Hf11": [3.77, 9.81, 5.68], "Hf19": [6.16, 7.43, 10.59], "N26": [5.71, 7.73, 1.01], "N27": [2.77, 7.15, 2.87], "N36": [6.6, 8.44, 3.73], "N37": [6.45, 3.44, 0.99], "O41": [3.92, 7.8, 6.02], "O42": [5.53, 3.43, 4.51], "O43": [4.99, 5.67, -0.25], "O50": [7.26, 5.47, 10.91], "O51": [9.39, 2.48, 4.76], "O53": [7.59, 0.95, 0.14], "O56": [3.49, 4.69, 1.84], "O61": [8.33, 0.11, 4.56], "O65": [8.82, 2.31, 2.03], "O66": [6.43, 1.47, 2.62], "O67": [9.16, 6.15, 9.35], "O80": [5.6, 9.29, 6.86], "O84": [7.01, 10.0, 1.64], "O85": [10.57, 8.8, 4.7], "Si95": [5.98, 4.38, 11.2], "Si106": [6.83, 8.4, 2.04], "Si107": [7.34, 2.03, 1.37], "Ag110": [4.57, 7.76, 3.71]}}, {"charge": "−3", "unpaired_electrons": 0, "carriers": "on or beside the defect", "lowest_of_the_charges_tried_at_fermi_levels": "above 2.48 eV", "formation_energy_in_r2scan_ev": 12.18, "correction_included_in_hse06_ev": 0.78, "bonds_of_the_added_Ag": "N at 2.14, O at 2.29, N at 2.30 Å", "other_minima": [{"uncorrected_energy_over_this_in_hse06_ev": 0.08, "unpaired_electrons": 0}], "unpaired_electrons_tried_in_either_method": [0, 2], "starts": {"HSE06": 2, "r²SCAN": 20}, "largest_force_ev_per_angstrom": 0.035, "relaxed_positions_of_atoms_that_moved_over_0.15_angstrom": {"Hf7": [5.17, 3.66, 2.6], "Hf11": [3.77, 9.81, 5.65], "Hf19": [6.16, 7.39, 10.58], "N26": [5.67, 7.72, 0.97], "N27": [2.69, 7.05, 2.83], "N35": [2.49, 0.87, 4.86], "N36": [6.55, 8.38, 3.73], "N37": [6.47, 3.38, 0.95], "O41": [3.85, 7.8, 6.14], "O42": [5.51, 3.41, 4.52], "O43": [5.0, 5.64, -0.27], "O44": [5.93, 5.49, 2.91], "O45": [6.16, 0.75, 8.32], "O46": [3.64, -0.1, 7.53], "O50": [7.28, 5.45, 10.91], "O51": [9.38, 2.47, 4.75], "O56": [3.55, 4.65, 1.83], "O59": [3.61, 2.31, 2.64], "O61": [8.32, 0.09, 4.56], "O65": [8.85, 2.3, 2.01], "O66": [6.45, 1.46, 2.62], "O67": [9.17, 6.14, 9.35], "O80": [5.61, 9.27, 6.85], "O84": [6.96, 9.97, 1.64], "O85": [10.56, 8.79, 4.7], "O89": [-0.08, 7.69, 2.08], "O90": [4.01, 0.3, 0.97], "Si95": [6.0, 4.35, 11.19], "Si106": [6.76, 8.36, 2.06], "Ag110": [4.47, 7.42, 3.96]}}]}